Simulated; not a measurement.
{"formula": "Sr3NiAs2", "space_group": "Pnma", "property": "band gap", "method": {"name": "HSE06, without phonons or spin–orbit coupling, but for the values that name the coupling", "program": "dft", "known_error": "In our tests on eight compounds of Cr, Fe, Co or Ni without moments, HSE06's gap was always wider than the measured one, by 0.5 to 2.3 eV, about as much as it lay above plain r²SCAN's."}, "notes": ["HSE06's band edges were sought on its k-mesh, at points where the ground state's bands lie at or near their edges, and where its own levels pointed to a narrower gap. So a place that symmetry doesn't fix is usually taken from those bands, and is only rough.", "The change that spin–orbit coupling makes to the gap is from HSE06 made self-consistent with it.", "Coordinates of k are in the reciprocal axes of the conventional cell."], "caution": "The crystal's structure or ground state is in some doubt; see the notes after the results.", "values": {"band_gap_eV": 0.48, "gap_type": "direct", "valence_top_at": "near k = (0.02, 0, 0.12)", "conduction_bottom_at": "near k = (0.02, 0, 0.12)", "least_direct_gap_eV": 0.48, "band_gap_with_spin_orbit_eV": 0.48, "least_direct_gap_with_spin_orbit_eV": 0.48}, "structure": {"cell": {"a": 11.997, "b": 4.366, "c": 12.086}, "sites": [["Sr", "4c", 0.0593, 0.25, 0.1241], ["Sr", "4c", 0.2125, 0.25, 0.8029], ["Sr", "4c", 0.3817, 0.25, 0.0537], ["Ni", "4c", 0.1269, 0.25, 0.363], ["As", "4c", 0.2995, 0.25, 0.4851], ["As", "4c", 0.4694, 0.25, 0.8151]], "relaxed_in": "r²SCAN+rVV10", "starting_structure": "a guess, made by putting other elements into a known structure and scaling its cell"}, "ground_state": {"method": "r²SCAN+rVV10", "program": "dft", "energy_above_hull_meV_per_atom": 120, "band_gap_eV": 0.0, "magnetic_order": "none"}, "notes_on_the_results": {"notes": ["The remaining notes are on the crystal's structure and ground state.", "The ground state's bands, in r²SCAN+rVV10, touch or overlap only slightly, and that functional can close a real gap."]}, "run_times": {"this_property": ["HSE06 single point with band energies, 4 runs (24 atoms, 24 k-points): from 48 s (bands at 6 k-points) to 86 s (bands at 8 k-points) on 32 vCPUs (Intel Xeon), summing to 4.5 min.", "HSE06 single point with band energies, 5 runs (24 atoms, 6 k-points): from 44 s to 1.8 min (both of those: bands at 10 k-points) on 16 vCPUs (Intel Xeon), summing to 5.4 min.", "r²SCAN+SOC single point with band energies (24 atoms, 40 k-points, with a search for the band edges over many further k-points): 2.4 min on 16 vCPUs (Intel Xeon).", "HSE06+SOC single point with band energies, 3 runs (24 atoms, 24 k-points): from 29 min (bands at 3 k-points) to 52 min (bands at 7 k-points) on 8 vCPUs (Intel Xeon), summing to 2.1 h.", "r²SCAN single point (24 atoms, 20 k-points): 31 s on 4 vCPUs (Intel Xeon).", "r²SCAN single point (24 atoms, 144 k-points): 19 s on 16 vCPUs (AMD EPYC).", "r²SCAN single point with band energies, 2 runs (24 atoms, 84 k-points): 24 s (bands at 15 k-points) and 73 s (bands at 75 k-points) on 16 vCPUs (Intel Xeon).", "Together these used 22 vCPU-hours."]}}